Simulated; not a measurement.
{"formula": "Cs2BiWO4(PO4)", "space_group": "Ibca", "property": "electric field gradients and quadrupole couplings", "method": {"name": "r²SCAN", "program": "dft", "known_error": "In our tests on 74 crystals, 83 quadrupole couplings of various elements lay typically 10% from the measured ones, and within 25% four times in five, though small ones can be far off."}, "notes": ["The gradients are for atoms at rest. Vzz is the tensor's principal value of largest size. A coupling is the size of eQVzz/h, for the isotope's tabulated quadrupole moment Q (Stone, IAEA, INDC(NDS)-0833, 2021, and for Bi arXiv:2503.19488). A site's number counts its element's sites in the structure's order. The gradients are calculated with harder PAW data than usual, which can change the gradients at elements other than Bi by about a tenth.", "Spin–orbit coupling is left out, which can move the gradients at and beside Bi and W. In our tests it moved some heavy elements' by next to nothing, and Bi's in Bi₂Se₃ by over half.", "The remaining notes are on the crystal's structure and ground state.", "With spin–orbit coupling a gap in r²SCAN is usually too narrow, so it needn't be nearer the real one than the gap without."], "caution": "Some of these results are doubtful; see the notes after them.", "structure": {"cell": {"a": 7.176, "b": 12.645, "c": 21.461}, "sites": [["Cs", "16f", 0.0309, 0.0852, 0.1592], ["Bi", "8d", 0.25, 0.335, 0], ["W", "8e", 0, 0.25, 0.3439], ["P", "8d", 0.25, 0.0736, 0], ["O", "16f", 0.0613, 0.1415, 0.7962], ["O", "16f", 0.0816, 0.1492, 0.0082], ["O", "16f", 0.199, 0.2162, 0.3906], ["O", "16f", 0.228, 0.0008, 0.5565]], "relaxed_in": "r²SCAN", "starting_structure": "a measured one from the Crystallography Open Database"}, "values": {"sites": {"Cs": {"Vzz_1e21_V_per_m2": -7.0, "asymmetry": 0.7, "isotope": "133Cs", "quadrupole_coupling_size_MHz": 0.581, "highest_NQR_line_MHz": 0.118}, "Bi": {"Vzz_1e21_V_per_m2": -8.82, "asymmetry": 0.73, "Vzz_axis": "along b", "isotope": "209Bi", "quadrupole_coupling_size_MHz": 90.0, "highest_NQR_line_MHz": 14.3}, "W": {"Vzz_1e21_V_per_m2": 3.54, "asymmetry": 0.86}, "P": {"Vzz_1e21_V_per_m2": 1.1, "asymmetry": 0.9}, "O1": {"Vzz_1e21_V_per_m2": -0.9, "asymmetry": 0.96, "isotope": "17O", "quadrupole_coupling_size_MHz": 0.556, "highest_NQR_line_MHz": 0.148}, "O2": {"Vzz_1e21_V_per_m2": 8.71, "asymmetry": 0.28, "isotope": "17O", "quadrupole_coupling_size_MHz": 5.39, "highest_NQR_line_MHz": 1.59}, "O3": {"Vzz_1e21_V_per_m2": 3.12, "asymmetry": 0.65, "isotope": "17O", "quadrupole_coupling_size_MHz": 1.93, "highest_NQR_line_MHz": 0.542}, "O4": {"Vzz_1e21_V_per_m2": 7.46, "asymmetry": 0.55, "isotope": "17O", "quadrupole_coupling_size_MHz": 4.62, "highest_NQR_line_MHz": 1.32}}}, "ground_state": {"method": "r²SCAN", "program": "dft", "energy_above_hull_meV_per_atom": 0, "magnetic_order": "none"}, "notes_on_the_results": {"notes": ["By Löwdin's projections, Bi's p orbital along the axis of Vzz holds 0.47 electrons, and the two across it 0.46 each on average. These counts move charge from anions to cations, so they compare only between sites with like neighbours, and to about 0.03 electron. In our tests an imbalance of under 0.2 electron followed the gradient poorly.", "Where the asymmetry is near 1, Vzz's sign and axis say little.", "The remaining notes are on the crystal's structure and ground state.", "The ground state's band edges weren't searched for again with spin–orbit coupling, so its gap with that may be too wide.", "Without spin–orbit coupling, a wide gap in r²SCAN of an oxide of Bi is typically within about 10% of the measured edge of absorption."]}, "run_times": {"this_property": ["r²SCAN single point with electric field gradients (52 atoms, 48 k-points, 800 eV cutoff): 2.1 min on 16 vCPUs (AMD EPYC).", "r²SCAN single point (52 atoms, 48 k-points): 51 s on 16 vCPUs (AMD EPYC).", "Together these used 47 vCPU-minutes."]}}